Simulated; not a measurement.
{"subject": "A step of wet etching: the Si–H bond of Si(SiH₃)₂F–H, attacked in water by NH₂O⁻, with 3 further water molecules", "context": "The cluster is a free molecule that stands for one site of silicon, with no lattice to hold it. The etchant is met in alkalis with hydroxylamine. Clusters and etchants are crossed systematically, so this needn't be a workable etch, and one step's rate isn't a film's etch rate.", "cluster_smiles": "F[Si:1]([SiH3])([SiH3])[H:2]", "etchant_smiles": "[O-:3]N", "numbered_atoms": "1 is the centre, 2 leaves it, and 3 or an atom like it attacks. Protons on N, O, S and halogens are free to move, so the names are of the starting forms.", "total_charge": -1, "method": {"search": "A learned potential (OrbMol-v2), with a correction for the solvent that we fitted to DFT, searched at random for the complexes, intermediates and saddles, with protons passing directly or by way of the other molecules. It kept only paths on which the named etchant breaks the named bond, though a water may bind the centre too, and which leave the cluster's other bonds whole. So an attack by another of the molecules, on another bond or on a capping group may be faster. Most of that search ran on a quicker network that we taught to copy the potential, which then refined the lowest. All structures are closed shells, so no path by way of radicals, or of the solid's own electrons and holes, was searched.", "structures_and_vibrations": "B3LYP-D4 in PySCF, in a C-PCM continuum of water with SMD's radii (but at least 2 Å for metals), then converged the lowest candidates, followed each saddle downhill to both its ends by relaxations in short steps, and gave the vibrations, by differences of its forces. Its basis is def2-SVP on H to F, and def2-TZVP on heavier atoms without the main groups' f functions, with diffuse functions on N, chalcogens and halogens. Every structure, vibration and energy here is from DFT or beyond. ", "energies": "Final energies are single points by PySCF, in the def2-TZVPD basis with density fitting, in SMD's continuum of water at 25 °C, with SMD18's radii for Br and I and at least 2 Å for each metal. Elements past Kr have def2's scalar-relativistic core potentials, and there is no other relativity, no spin–orbit coupling and no counterpoise correction. The second continuum is C-PCM, with 1.2 times the van der Waals radii (1.32 Å for H, and at least 2.4 Å for metals) and no surface tensions. The values in a vacuum are on the same structures. There most ions with two or more negative charges don't bind their last electrons, which only the basis holds in. CCSD(T) is a composite estimate of its basis limit in a vacuum, with ωB97M-V's solvation energy added: Hartree–Fock in quadruple zeta, MP2's correlation extrapolated from triple and quadruple zeta (both by PySCF), and Psi4's DLPNO-CCSD(T) less its local MP2 in triple zeta, with its normal cut-offs, but for a tight one on pairs and looser ones on triples. The bases are jun-cc-pV(n+d)Z for H, B to F and Al to Cl, cc-pwCVnZ for the d block, and aug-cc-pwCVnZ less its highest diffuse shell for the heavier p block, with core potentials from Cu on. The d block's outer cores and the heavier p block's d shells are correlated, and other cores are frozen. On 14 small reactions of ours, the local approximation was 0.014 eV (0.6% of their mean size) from canonical CCSD(T) on average, and at most 0.04 eV (3%), and bound every complex a little too weakly.", "charges_and_bond_orders": "Charges, Wiberg's bond orders (both in intrinsic atomic orbitals) and frontier levels are ωB97M-V's in SMD. Atoms are numbered by their lines in that point's own structure, and angles are in degrees.", "free_energies": "A free energy adds to each method's energy the zero-point and thermal terms of a rigid rotor and harmonic oscillator, with Grimme's free-rotor entropy for soft modes, at 1 mol/L. Each state is the lowest arrangement that was found for it, with no symmetry number or entropy of conformers, so values are for one bond. Changes of conformer and of hydrogen bonds, the moves of protons away from an intermediate's centre or within the reactants' and products' complexes, and a metal's uptake of water are all taken to be fast.", "barriers_and_rates": "The barrier is the largest rise in free energy along the path, from the separate reactants, their complex, or any intermediate that is reached before that rise's top. B3LYP-D4, with estimated thermal terms, judges which minima off the path are so reached. But where such a minimum seemed deep enough to raise the barrier, and its way in lay within about 30 kJ/mol of that top, ωB97M-V at 25 °C settles it for all methods. Every method's barrier is along the path that is lowest by ωB97M-V, which needn't be its own lowest. Rates are Eyring's, with no tunnelling or recrossing. The continuum is that of pure water at 25 °C at every temperature, which is a rough stand-in for a hot or concentrated bath, and its own entropy is counted in the energy. Bringing molecules together costs a gas's entropy here, so a barrier from the separate reactants probably grows too fast with temperature, by roughly 15 kJ/mol in 100 K, and these rates give no reliable activation energy."}, "known_errors": "These calculations missed their check against measurements, in every method. On 31 measured rates of molecules in water, ωB97M-V's barriers are 13 kJ/mol (17%) off on average, which is over a hundredfold in rate. It orders 49 of 53 clearly different pairs of molecules' rates rightly, but its differences are about as far off as the measured ones are large. Against 19 etch rates of Si, Ge and their compounds, each taken as one site's barrier, it's 27 kJ/mol (30%) off, and orders only 16 of 21 clear pairs rightly, so it doesn't predict selectivities. Its 22 activation energies are 30 kJ/mol (51%) too low on average. No molecule tested an oxidation, fluoride's attack on Si, or any bond of Si or Ge but Si–O, and nothing tested HfO₂, ZrO₂, a low-k film or any III–V compound but AlN. For Si–Si and Si–H bonds, ωB97M-V's barriers are 4 kJ/mol (5%) off on average against five etch rates of silicon, in baths with no oxidant. In our own tests, three new searches in place of the one, with an earlier and less thorough way of following them up, moved 102 barriers by 4 kJ/mol (6%) on average, 13 of them by over 10, and by at most 26. Converging and vibrating the structures again in a triple-zeta basis on every atom moved 21 smaller cases' barriers by 1.2 kJ/mol (1.4%) on average, and by at most 4. The forces leave out the grid's response. Adding it, on a finer grid, moved 34 structures' free energies by 0.3 kJ/mol on average (0.4% of a typical barrier), and by at most 3.", "separate_reactants": {"about": "The zero of every level is the cluster alone at 1 mol/L, and the etchant together with its waters at 1 mol/L, each in the continuum. The etchant's waters are arranged as in a further search, for forms with fewer hydrogen bonds, whose softer vibrations lower the free energy. ", "cluster": {"centre": "Si2", "centre's_charge": 0.74, "centre's_neighbours": [{"atoms": "Si2–H5", "group": "H, which leaves", "length_ang": 1.486, "bond_order": 0.92, "charge": -0.14}, {"atoms": "Si2–F1", "group": "F", "length_ang": 1.648, "bond_order": 0.59, "charge": -0.6, "hydrogen_bonds_accepted": 0, "angle_from_the_leaving_atom": 106}, {"atoms": "Si2–Si3", "group": "SiH₃", "length_ang": 2.352, "bond_order": 0.97, "charge": 0.37, "angle_from_the_leaving_atom": 111}, {"atoms": "Si2–Si4", "group": "SiH₃", "length_ang": 2.352, "bond_order": 0.97, "charge": 0.37, "angle_from_the_leaving_atom": 110}], "highest_filled_eV": -9.706, "lowest_empty_eV": 0.716}, "etchant_with_its_waters": {"molecules": "H₂NO⁻ + 3 H₂O", "highest_filled_eV": -8.154, "imaginary_modes_counted_as_real_per_cm": ["20i"]}}, "mechanism": "associative: the centre takes a new group, and the bond breaks afterwards", "lowest_path_found": [{"point": "the reactants' complex", "molecules": "Si₃H₇F + H₂NO⁻ + 3 H₂O", "free_energy_at_25_C_kJ_per_mol": {"ωB97M-V": 29.5, "PBE0-D3(BJ)": 33.4, "r²SCAN-D4": 27.6, "LC-ωPBE-D3(BJ)": 34.0, "CCSD(T)": 36.1, "ωB97M-V in C-PCM": 37.6}, "energy_without_thermal_terms_by_ωB97M-V_kJ_per_mol": -38.3, "centre": "Si2", "centre's_charge": 0.72, "centre's_neighbours": [{"atoms": "Si2–H5", "group": "H, which leaves", "length_ang": 1.495, "bond_order": 0.9, "charge": -0.17}, {"atoms": "Si2–F1", "group": "F", "length_ang": 1.654, "bond_order": 0.58, "charge": -0.58, "hydrogen_bonds_accepted": 1, "angle_from_the_leaving_atom": 101}, {"atoms": "Si2–Si3", "group": "SiH₃", "length_ang": 2.349, "bond_order": 0.97, "charge": 0.37, "angle_from_the_leaving_atom": 106}, {"atoms": "Si2–Si4", "group": "SiH₃", "length_ang": 2.338, "bond_order": 0.97, "charge": 0.39, "angle_from_the_leaving_atom": 111}]}, {"point": "held point 1", "what": "No lower saddle was found for this part, in which Si2–O10 forms and H24 moves from O10 to O6. In its place this is the structure relaxed with Si2–O10 held apart, from which DFT falls to the bonded side when it's let go.", "force_left_on_that_bond_eV_per_ang": 0.14, "free_energy_at_25_C_kJ_per_mol": {"ωB97M-V": 33.0, "PBE0-D3(BJ)": 34.2, "r²SCAN-D4": 32.3, "LC-ωPBE-D3(BJ)": 34.8, "CCSD(T)": 38.7, "ωB97M-V in C-PCM": 42.8}, "energy_without_thermal_terms_by_ωB97M-V_kJ_per_mol": -27.7, "centre": "Si2", "centre's_charge": 0.73, "centre's_neighbours": [{"atoms": "Si2–H5", "group": "H, which leaves", "length_ang": 1.483, "bond_order": 0.92, "charge": -0.15}, {"atoms": "Si2–F1", "group": "F", "length_ang": 1.654, "bond_order": 0.58, "charge": -0.6, "hydrogen_bonds_accepted": 0, "angle_from_the_leaving_atom": 104}, {"atoms": "Si2–Si3", "group": "SiH₃", "length_ang": 2.356, "bond_order": 0.97, "charge": 0.37, "angle_from_the_leaving_atom": 112}, {"atoms": "Si2–Si4", "group": "SiH₃", "length_ang": 2.355, "bond_order": 0.97, "charge": 0.38, "angle_from_the_leaving_atom": 111}, {"atoms": "Si2–O10", "group": "OH₂", "length_ang": 3.365, "bond_order": 0, "charge": -0.86, "hydrogen_bonds_accepted": 0, "angle_from_the_leaving_atom": 84}], "other_imaginary_modes_counted_as_real_per_cm": ["13i"]}, {"point": "intermediate 1", "what": "an adduct", "molecules": "Si₃H₈OF⁻ + H₃NO + 2 H₂O", "free_energy_at_25_C_kJ_per_mol": {"ωB97M-V": -21.8, "PBE0-D3(BJ)": -15.2, "r²SCAN-D4": -15.2, "LC-ωPBE-D3(BJ)": -18.5, "CCSD(T)": -10.8, "ωB97M-V in C-PCM": -29.2}, "energy_without_thermal_terms_by_ωB97M-V_kJ_per_mol": -92.5, "centre": "Si2", "centre's_charge": 0.78, "centre's_neighbours": [{"atoms": "Si2–H5", "group": "H, which leaves", "length_ang": 1.49, "bond_order": 0.9, "charge": -0.18}, {"atoms": "Si2–F1", "group": "F", "length_ang": 1.836, "bond_order": 0.37, "charge": -0.7, "hydrogen_bonds_accepted": 0, "angle_from_the_leaving_atom": 88}, {"atoms": "Si2–Si3", "group": "SiH₃", "length_ang": 2.357, "bond_order": 0.94, "charge": 0.32, "angle_from_the_leaving_atom": 120}, {"atoms": "Si2–Si4", "group": "SiH₃", "length_ang": 2.358, "bond_order": 0.94, "charge": 0.32, "angle_from_the_leaving_atom": 120}, {"atoms": "Si2–O8", "group": "OH", "length_ang": 1.83, "bond_order": 0.49, "charge": -0.87, "hydrogen_bonds_accepted": 2, "angle_from_the_leaving_atom": 88}], "imaginary_modes_counted_as_real_per_cm": ["6i"]}, {"point": "saddle 1", "what": "Between the two ends of its descents, Si2–O6 forms.", "unstable_mode_per_cm": "87i", "that_mode_mostly_changes": ["Si2–O6"], "free_energy_at_25_C_kJ_per_mol": {"ωB97M-V": 21.0, "PBE0-D3(BJ)": 26.3, "r²SCAN-D4": 22.2, "LC-ωPBE-D3(BJ)": 29.5, "CCSD(T)": 37.2, "ωB97M-V in C-PCM": 23.6}, "energy_without_thermal_terms_by_ωB97M-V_kJ_per_mol": -57.5, "centre": "Si2", "centre's_charge": 0.95, "centre's_neighbours": [{"atoms": "Si2–H5", "group": "H, which leaves", "length_ang": 1.525, "bond_order": 0.78, "charge": -0.26}, {"atoms": "Si2–F1", "group": "F", "length_ang": 1.763, "bond_order": 0.42, "charge": -0.68, "hydrogen_bonds_accepted": 0, "angle_from_the_leaving_atom": 88}, {"atoms": "Si2–Si3", "group": "SiH₃", "length_ang": 2.372, "bond_order": 0.88, "charge": 0.25, "angle_from_the_leaving_atom": 102}, {"atoms": "Si2–Si4", "group": "SiH₃", "length_ang": 2.434, "bond_order": 0.81, "charge": 0.18, "angle_from_the_leaving_atom": 88}, {"atoms": "Si2–O6", "group": "O(N)", "length_ang": 2.686, "bond_order": 0.1, "charge": -0.69, "hydrogen_bonds_accepted": 1, "angle_from_the_leaving_atom": 71}, {"atoms": "Si2–O10", "group": "OH", "length_ang": 1.728, "bond_order": 0.62, "charge": -0.94, "hydrogen_bonds_accepted": 0, "angle_from_the_leaving_atom": 149}]}, {"point": "intermediate 2", "what": "an adduct", "molecules": "Si₃H₁₁NO₂F⁻ + 2 H₂O", "free_energy_at_25_C_kJ_per_mol": {"ωB97M-V": 1.5, "PBE0-D3(BJ)": 8.6, "r²SCAN-D4": 4.3, "LC-ωPBE-D3(BJ)": 12.9, "CCSD(T)": 16.4, "ωB97M-V in C-PCM": -3.1}, "energy_without_thermal_terms_by_ωB97M-V_kJ_per_mol": -78.2, "centre": "Si2", "centre's_charge": 0.97, "centre's_neighbours": [{"atoms": "Si2–H5", "group": "H, which leaves", "length_ang": 1.532, "bond_order": 0.76, "charge": -0.28}, {"atoms": "Si2–F1", "group": "F", "length_ang": 1.819, "bond_order": 0.37, "charge": -0.64, "hydrogen_bonds_accepted": 1, "angle_from_the_leaving_atom": 89}, {"atoms": "Si2–Si3", "group": "SiH₃", "length_ang": 2.432, "bond_order": 0.8, "charge": 0.17, "angle_from_the_leaving_atom": 93}, {"atoms": "Si2–Si4", "group": "SiH₃", "length_ang": 2.425, "bond_order": 0.8, "charge": 0.18, "angle_from_the_leaving_atom": 92}, {"atoms": "Si2–O6", "group": "O(N)", "length_ang": 1.924, "bond_order": 0.4, "charge": -0.66, "hydrogen_bonds_accepted": 0, "angle_from_the_leaving_atom": 82}, {"atoms": "Si2–O10", "group": "OH", "length_ang": 1.792, "bond_order": 0.52, "charge": -0.93, "hydrogen_bonds_accepted": 1, "angle_from_the_leaving_atom": 171}], "imaginary_modes_counted_as_real_per_cm": ["8i"]}, {"point": "saddle 2", "what": "Between the two ends of its descents, Si2–H5 breaks and H18 moves from N7 to H5.", "unstable_mode_per_cm": "960i", "that_mode_mostly_changes": ["N7–H18", "H5–H18"], "free_energy_at_25_C_kJ_per_mol": {"ωB97M-V": 39.0, "PBE0-D3(BJ)": 36.3, "r²SCAN-D4": 23.6, "LC-ωPBE-D3(BJ)": 47.2, "CCSD(T)": 55.1, "ωB97M-V in C-PCM": 35.0}, "energy_without_thermal_terms_by_ωB97M-V_kJ_per_mol": -29.2, "centre": "Si2", "centre's_charge": 1.12, "centre's_neighbours": [{"atoms": "Si2–H5", "group": "H₂, which leaves", "length_ang": 1.878, "bond_order": 0.32, "charge": -0.23}, {"atoms": "Si2–F1", "group": "F", "length_ang": 1.773, "bond_order": 0.4, "charge": -0.63, "hydrogen_bonds_accepted": 1, "angle_from_the_leaving_atom": 86}, {"atoms": "Si2–Si3", "group": "SiH₃", "length_ang": 2.448, "bond_order": 0.78, "charge": 0.16, "angle_from_the_leaving_atom": 84}, {"atoms": "Si2–Si4", "group": "SiH₃", "length_ang": 2.402, "bond_order": 0.82, "charge": 0.22, "angle_from_the_leaving_atom": 85}, {"atoms": "Si2–O6", "group": "O(N)", "length_ang": 1.836, "bond_order": 0.5, "charge": -0.65, "hydrogen_bonds_accepted": 0, "angle_from_the_leaving_atom": 82}, {"atoms": "Si2–O10", "group": "OH", "length_ang": 1.725, "bond_order": 0.61, "charge": -0.94, "hydrogen_bonds_accepted": 0, "angle_from_the_leaving_atom": 173}], "other_changing_bonds": [{"atoms": "H5–H18", "length_ang": 0.989, "bond_order": 0.45}, {"atoms": "N7–H18", "length_ang": 1.347, "bond_order": 0.39}]}, {"point": "the products' complex", "molecules": "Si₃H₉NO₂F⁻ + H₂ + 2 H₂O", "free_energy_at_25_C_kJ_per_mol": {"ωB97M-V": -108.4, "PBE0-D3(BJ)": -87.3, "r²SCAN-D4": -102.1, "LC-ωPBE-D3(BJ)": -97.0, "CCSD(T)": -100.4, "ωB97M-V in C-PCM": -116.5}, "energy_without_thermal_terms_by_ωB97M-V_kJ_per_mol": -159.5, "centre": "Si2", "centre's_charge": 1.15, "centre's_neighbours": [{"atoms": "Si2–H5", "group": "H₂, which leaves", "length_ang": 4.31, "bond_order": 0, "charge": 0.0}, {"atoms": "Si2–F1", "group": "F", "length_ang": 1.794, "bond_order": 0.41, "charge": -0.68, "hydrogen_bonds_accepted": 0}, {"atoms": "Si2–Si3", "group": "SiH₃", "length_ang": 2.362, "bond_order": 0.89, "charge": 0.28}, {"atoms": "Si2–Si4", "group": "SiH₃", "length_ang": 2.362, "bond_order": 0.89, "charge": 0.29}, {"atoms": "Si2–O6", "group": "O(N)", "length_ang": 1.794, "bond_order": 0.52, "charge": -0.64, "hydrogen_bonds_accepted": 1}, {"atoms": "Si2–O10", "group": "OH", "length_ang": 1.708, "bond_order": 0.67, "charge": -0.88, "hydrogen_bonds_accepted": 1}]}], "barrier": {"at_25_C_kJ_per_mol": {"ωB97M-V": 77.2, "PBE0-D3(BJ)": 66.7, "r²SCAN-D4": 64.9, "LC-ωPBE-D3(BJ)": 80.4, "CCSD(T)": 85.0, "ωB97M-V in C-PCM": 79.9}, "range_over_the_methods_kJ_per_mol": 20.1, "that_range_as_percent_of_ωB97M-V's_barrier": 26, "by_ωB97M-V_it_runs": "from intermediate 3, a side well that is reached more easily than that top, to saddle 2", "its_parts_by_ωB97M-V_kJ_per_mol": {"energy_in_a_vacuum": 97.5, "the_continuum": -14.7, "zero_point_energy": -10.7, "thermal_enthalpy": -3.3, "minus_T_times_entropy": 8.4}, "the_same_rise_by_the_structures'_B3LYP-D4_kJ_per_mol": 85.7}, "rates": [{"celsius": 25, "barrier_by_ωB97M-V_kJ_per_mol": 77.2, "log10_of_the_rate_per_second_with_1_mol_per_L_of_etchant": {"ωB97M-V": -0.7, "PBE0-D3(BJ)": 1.1, "r²SCAN-D4": 1.4, "LC-ωPBE-D3(BJ)": -1.3, "CCSD(T)": -2.1, "ωB97M-V in C-PCM": -1.2}, "log10_of_the_dilute_rate_constant_from_the_separate_reactants_by_ωB97M-V_L_per_mol_s": 6.0}, {"celsius": 80, "barrier_by_ωB97M-V_kJ_per_mol": 78.4, "log10_of_the_rate_per_second_with_1_mol_per_L_of_etchant": {"ωB97M-V": 1.3, "PBE0-D3(BJ)": 2.8, "r²SCAN-D4": 3.3, "LC-ωPBE-D3(BJ)": 0.8, "CCSD(T)": 0.1, "ωB97M-V in C-PCM": 1.1}}], "another_path": {"mechanism": "associative: the centre takes a new group, and the bond breaks afterwards", "points": ["the reactants' complex", {"point": "held point 2", "what": "No lower saddle was found for this part, in which Si2–O6 forms and H24 moves from O6 to O8. In its place this is the structure relaxed with Si2–O6 held apart, from which DFT falls to the bonded side when it's let go.", "force_left_on_that_bond_eV_per_ang": 0.15, "free_energy_at_25_C_kJ_per_mol": {"ωB97M-V": 34.6, "PBE0-D3(BJ)": 34.9, "r²SCAN-D4": 33.1, "LC-ωPBE-D3(BJ)": 36.4, "CCSD(T)": 40.4, "ωB97M-V in C-PCM": 39.0}, "energy_without_thermal_terms_by_ωB97M-V_kJ_per_mol": -30.8, "centre": "Si2", "centre's_charge": 0.73, "centre's_neighbours": [{"atoms": "Si2–H5", "group": "H, which leaves", "length_ang": 1.482, "bond_order": 0.92, "charge": -0.14}, {"atoms": "Si2–F1", "group": "F", "length_ang": 1.653, "bond_order": 0.58, "charge": -0.6, "hydrogen_bonds_accepted": 0, "angle_from_the_leaving_atom": 105}, {"atoms": "Si2–Si3", "group": "SiH₃", "length_ang": 2.356, "bond_order": 0.97, "charge": 0.37, "angle_from_the_leaving_atom": 112}, {"atoms": "Si2–Si4", "group": "SiH₃", "length_ang": 2.353, "bond_order": 0.97, "charge": 0.36, "angle_from_the_leaving_atom": 113}, {"atoms": "Si2–O6", "group": "OH(N)", "length_ang": 3.365, "bond_order": 0, "charge": -0.59, "hydrogen_bonds_accepted": 0, "angle_from_the_leaving_atom": 69}]}, {"point": "intermediate 3", "what": "an adduct", "molecules": "Si₃H₉NOF⁻ + 3 H₂O", "free_energy_at_25_C_kJ_per_mol": {"ωB97M-V": -38.2, "PBE0-D3(BJ)": -30.4, "r²SCAN-D4": -32.6, "LC-ωPBE-D3(BJ)": -33.2, "CCSD(T)": -29.9, "ωB97M-V in C-PCM": -37.0}, "energy_without_thermal_terms_by_ωB97M-V_kJ_per_mol": -112.1, "centre": "Si2", "centre's_charge": 0.76, "centre's_neighbours": [{"atoms": "Si2–H5", "group": "H, which leaves", "length_ang": 1.495, "bond_order": 0.89, "charge": -0.18}, {"atoms": "Si2–F1", "group": "F", "length_ang": 1.789, "bond_order": 0.4, "charge": -0.68, "hydrogen_bonds_accepted": 0, "angle_from_the_leaving_atom": 90}, {"atoms": "Si2–Si3", "group": "SiH₃", "length_ang": 2.36, "bond_order": 0.94, "charge": 0.31, "angle_from_the_leaving_atom": 118}, {"atoms": "Si2–Si4", "group": "SiH₃", "length_ang": 2.358, "bond_order": 0.94, "charge": 0.33, "angle_from_the_leaving_atom": 123}, {"atoms": "Si2–O6", "group": "O(N)", "length_ang": 1.873, "bond_order": 0.45, "charge": -0.61, "hydrogen_bonds_accepted": 2, "angle_from_the_leaving_atom": 89}]}, {"point": "saddle 3", "what": "Between the two ends of its descents, Si2–H5 breaks and H24 moves from O10 to H5.", "unstable_mode_per_cm": "676i", "that_mode_mostly_changes": ["O10–H24", "H5–H24"], "free_energy_at_25_C_kJ_per_mol": {"ωB97M-V": 44.5, "PBE0-D3(BJ)": 43.4, "r²SCAN-D4": 33.5, "LC-ωPBE-D3(BJ)": 52.1, "CCSD(T)": 57.4, "ωB97M-V in C-PCM": 39.4}, "energy_without_thermal_terms_by_ωB97M-V_kJ_per_mol": -15.8, "centre": "Si2", "centre's_charge": 1.03, "centre's_neighbours": [{"atoms": "Si2–H5", "group": "H₂, which leaves", "length_ang": 2.162, "bond_order": 0.15, "charge": -0.31}, {"atoms": "Si2–F1", "group": "F", "length_ang": 1.673, "bond_order": 0.54, "charge": -0.62, "hydrogen_bonds_accepted": 0, "angle_from_the_leaving_atom": 171}, {"atoms": "Si2–Si3", "group": "SiH₃", "length_ang": 2.335, "bond_order": 0.95, "charge": 0.36, "angle_from_the_leaving_atom": 71}, {"atoms": "Si2–Si4", "group": "SiH₃", "length_ang": 2.334, "bond_order": 0.94, "charge": 0.34, "angle_from_the_leaving_atom": 72}, {"atoms": "Si2–O6", "group": "O(N)", "length_ang": 1.683, "bond_order": 0.7, "charge": -0.63, "hydrogen_bonds_accepted": 1, "angle_from_the_leaving_atom": 88}], "other_changing_bonds": [{"atoms": "H5–H24", "length_ang": 0.984, "bond_order": 0.5}, {"atoms": "O10–H24", "length_ang": 1.284, "bond_order": 0.38}]}, "the products' complex"], "barrier_at_25_C_kJ_per_mol": {"ωB97M-V": 82.7, "PBE0-D3(BJ)": 73.8, "r²SCAN-D4": 66.1, "LC-ωPBE-D3(BJ)": 85.3, "CCSD(T)": 87.3, "ωB97M-V in C-PCM": 76.5}}, "net_reaction": {"about": "That bond's reaction with the neutral reagent, between separate molecules in the continuum with no explicit water, each at 1 mol/L but for water, which is pure. Against eight measured equilibria, ωB97M-V's net reactions are 28 kJ/mol (109%) too favourable for the four in which HF replaces a borate's OH, and 6 (47%) off on average for the rest.", "smiles": "F[SiH]([SiH3])[SiH3] + NO >> NO[Si](F)([SiH3])[SiH3] + [H][H]", "free_energy_at_25_C_kJ_per_mol": {"ωB97M-V": -66.0, "PBE0-D3(BJ)": -56.1, "r²SCAN-D4": -70.6, "LC-ωPBE-D3(BJ)": -59.7, "CCSD(T)": -65.5, "ωB97M-V in C-PCM": -70.7}, "energy_without_thermal_terms_by_ωB97M-V_kJ_per_mol": -66.6}, "starts_in_the_search": 7633, "series": ["Si–H, with F or SiH₃ on the centre, in which what changes is the number of SiH₃ groups on the centre", "MF–H with two M′H₃ groups, in which what changes is the elements M and M′", "Si(SiH₃)₂F–H with each etchant"], "structures_ang": {"the separate cluster": ["F -0.343 1.756 -1.430", "Si 0.253 0.349 -0.811", "Si -1.535 -1.158 -0.560", "Si 1.355 0.847 1.206", "H 1.220 -0.153 -1.822", "H -0.989 -2.445 -0.057", "H -2.519 -0.628 0.420", "H -2.216 -1.387 -1.861", "H 1.949 -0.410 1.734", "H 0.391 1.387 2.200", "H 2.435 1.843 0.982"], "the reactants' complex": ["F -2.071 -0.497 0.727", "Si -0.947 -1.650 0.345", "Si -0.651 -1.807 -1.980", "Si 1.023 -1.404 1.579", "H -1.666 -2.897 0.747", "O 0.532 0.828 -0.048", "N 0.692 1.920 0.859", "O -1.606 1.936 2.293", "O 2.610 0.831 -1.564", "O -1.500 1.561 -1.480", "H -1.939 -1.606 -2.695", "H -0.193 -3.201 -2.243", "H 0.366 -0.880 -2.529", "H 2.222 -1.327 0.712", "H 0.969 -0.270 2.533", "H 1.206 -2.631 2.418", "H 1.538 1.740 1.412", "H 0.912 2.757 0.304", "H -2.012 1.130 1.937", "H -0.728 1.990 1.789", "H 2.448 0.163 -2.245", "H 1.772 0.797 -0.971", "H -0.706 1.255 -0.917", "H -2.274 1.261 -0.983"], "held point 1": ["F 2.015 -2.909 -0.446", "Si 1.027 -1.585 -0.528", "Si 1.988 -0.118 -2.101", "Si -1.114 -2.369 -1.114", "H 1.043 -1.028 0.847", "O 0.008 1.868 1.005", "N -0.662 1.163 2.050", "O 2.535 1.690 1.419", "O -3.222 0.569 1.363", "O -1.065 0.976 -1.157", "H 1.891 1.297 -1.673", "H 3.427 -0.465 -2.269", "H 1.317 -0.278 -3.417", "H -2.149 -1.870 -0.173", "H -1.117 -3.858 -1.055", "H -1.472 -1.961 -2.496", "H -0.108 0.325 2.269", "H -0.609 1.740 2.897", "H 1.524 1.784 1.250", "H 2.777 2.466 1.944", "H -2.261 0.768 1.628", "H -3.182 -0.299 0.936", "H -1.965 0.754 -0.879", "H -0.626 1.339 -0.301"], "intermediate 1": ["F -0.058 -1.613 -2.956", "Si 0.058 -1.013 -1.226", "Si -2.048 -2.013 -0.877", "Si 0.139 1.153 -2.156", "H 1.307 -1.815 -1.094", "O 2.295 1.152 1.043", "N 1.586 2.275 1.569", "O 0.281 -0.501 0.518", "O 0.384 -2.622 2.189", "O -1.134 1.683 1.673", "H -1.953 -3.505 -0.892", "H -2.694 -1.650 0.419", "H -3.022 -1.658 -1.951", "H -0.994 1.375 -3.103", "H 0.096 2.278 -1.178", "H 1.384 1.346 -2.961", "H 2.012 2.477 2.478", "H 1.820 3.069 0.964", "H 1.581 0.483 0.832", "H -0.405 0.106 0.864", "H 0.762 -3.335 1.653", "H 0.353 -1.839 1.577", "H -0.180 1.985 1.648", "H -1.571 2.182 0.967"], "saddle 1": ["F -2.281 -0.358 -1.827", "Si -0.700 0.259 -1.349", "Si -0.116 1.117 -3.481", "Si 1.439 0.896 -0.378", "H -0.186 -1.175 -1.418", "O -1.295 -1.011 0.943", "N -0.414 -2.078 1.005", "O -0.724 0.618 2.894", "O 1.210 -1.289 3.310", "O -1.499 1.510 -0.463", "H 0.390 2.526 -3.430", "H 0.994 0.337 -4.116", "H -1.208 1.144 -4.508", "H 1.858 0.154 0.859", "H 2.555 0.589 -1.341", "H 1.671 2.337 -0.016", "H -0.902 -2.970 1.174", "H 0.088 -2.168 0.100", "H -0.414 1.459 2.528", "H -0.967 0.045 2.093", "H 0.615 -0.499 3.282", "H 2.055 -0.969 2.958", "H -2.459 1.478 -0.585", "H 0.291 -1.951 1.766"], "intermediate 2": ["F 1.484 0.302 -0.807", "Si -0.314 0.567 -0.739", "Si -2.729 0.817 -0.592", "Si -0.440 0.755 -3.153", "H -0.066 2.071 -0.587", "O -0.162 0.628 1.178", "N -0.472 -0.544 1.874", "O 3.123 -0.970 0.829", "O 1.913 -1.107 3.258", "O -0.494 -1.215 -0.651", "H -3.364 0.363 0.700", "H -3.201 2.240 -0.715", "H -3.559 0.098 -1.624", "H -1.316 1.911 -3.563", "H 0.832 1.019 -3.920", "H -1.042 -0.402 -3.907", "H 0.319 -0.795 2.514", "H -1.341 -0.432 2.414", "H 2.513 -0.473 0.228", "H 3.965 -0.493 0.789", "H 2.190 -0.354 3.801", "H 2.434 -1.026 2.417", "H 0.326 -1.667 -0.897", "H -0.599 -1.291 1.153"], "saddle 2": ["F 1.389 -0.370 -0.825", "Si -0.340 0.019 -0.848", "Si -2.611 0.910 -0.643", "Si 0.052 1.411 -2.766", "H 0.139 1.539 0.146", "O -0.463 -0.727 0.825", "N -0.283 0.169 1.878", "O 2.622 -2.068 0.823", "O 2.001 -1.072 3.296", "O -0.684 -1.494 -1.601", "H -3.163 0.997 0.753", "H -2.744 2.313 -1.165", "H -3.677 0.156 -1.394", "H 0.111 2.875 -2.447", "H 1.298 1.155 -3.567", "H -1.055 1.307 -3.777", "H 0.465 -0.182 2.500", "H 0.023 1.200 1.068", "H 2.162 -1.452 0.205", "H 3.560 -2.009 0.587", "H 1.710 -1.818 3.842", "H 2.274 -1.478 2.436", "H -1.627 -1.660 -1.727", "H -1.159 0.278 2.401"], "the products' complex": ["F 0.653 2.074 -1.219", "Si -0.047 0.569 -0.535", "Si -1.621 1.960 0.545", "Si -0.342 -0.263 -2.725", "H 3.843 0.909 -2.361", "O -0.786 -0.874 0.231", "N -0.209 -2.108 -0.225", "O 1.519 -0.596 2.869", "O -1.246 -1.212 2.839", "O 1.448 0.246 0.226", "H -0.935 2.994 1.377", "H -2.607 1.288 1.442", "H -2.426 2.717 -0.461", "H 0.889 -0.900 -3.285", "H -1.442 -1.259 -2.874", "H -0.671 0.838 -3.684", "H 3.190 0.532 -2.468", "H 0.483 -2.378 0.482", "H 1.535 -0.291 1.933", "H 0.574 -0.819 3.013", "H -1.813 -0.498 3.167", "H -1.151 -1.035 1.862", "H 2.127 0.900 0.004", "H -0.965 -2.795 -0.152"], "held point 2": ["F 1.133 -2.945 1.495", "Si 0.594 -1.754 0.483", "Si -0.996 -2.723 -0.962", "Si 2.489 -0.962 -0.666", "H -0.008 -0.743 1.383", "O -1.091 0.575 -1.266", "N -2.187 0.836 -0.388", "O 0.720 2.226 -0.671", "O 1.225 2.176 1.835", "O -1.550 1.910 2.144", "H -1.016 -4.195 -0.739", "H -0.630 -2.473 -2.379", "H -2.362 -2.199 -0.705", "H 3.359 -2.133 -0.962", "H 2.089 -0.335 -1.948", "H 3.266 0.010 0.145", "H -2.601 -0.079 -0.188", "H -2.895 1.333 -0.940", "H 1.058 2.189 0.811", "H 0.384 3.113 -0.859", "H 1.707 1.355 2.007", "H -0.570 1.991 2.132", "H -1.770 1.560 1.238", "H -0.349 1.267 -1.001"], "intermediate 3": ["F 0.510 -3.384 -0.918", "Si 0.105 -1.750 -0.311", "Si 2.125 -1.723 0.908", "Si 0.146 -1.011 -2.550", "H -1.118 -2.292 0.356", "O -0.399 -0.029 0.229", "N -0.801 0.127 1.586", "O 1.351 1.998 -0.241", "O -1.822 2.689 1.784", "O -2.248 1.699 -0.898", "H 2.349 -2.973 1.693", "H 2.255 -0.584 1.864", "H 3.276 -1.613 -0.036", "H 1.467 -1.331 -3.164", "H -0.091 0.443 -2.768", "H -0.875 -1.739 -3.359", "H -1.494 -0.608 1.781", "H 0.011 -0.086 2.179", "H 0.704 1.264 -0.091", "H 0.907 2.583 -0.872", "H -1.063 3.290 1.775", "H -1.420 1.769 1.784", "H -2.281 2.254 -0.094", "H -1.596 1.008 -0.636"], "saddle 3": ["F 2.710 0.487 -1.596", "Si 1.162 0.546 -0.966", "Si -0.217 1.012 -2.791", "Si 1.334 2.034 0.825", "H -0.832 0.967 -0.243", "O 0.934 -1.056 -0.506", "N 1.714 -1.410 0.664", "O -0.542 -1.285 2.810", "O -1.455 -2.510 -0.716", "O -2.184 -0.456 0.892", "H 0.509 0.984 -4.096", "H -0.776 2.379 -2.619", "H -1.335 0.039 -2.881", "H 0.749 1.460 2.063", "H 0.597 3.280 0.483", "H 2.743 2.423 1.132", "H 2.116 -2.322 0.427", "H 1.011 -1.577 1.396", "H -1.198 -0.940 2.135", "H -0.137 -0.488 3.183", "H -0.556 -2.127 -0.775", "H -1.910 -1.838 -0.150", "H -3.000 0.032 1.080", "H -1.437 0.368 0.251"]}, "run_times": ["search by a learned potential (OrbMol-v2) plus a model of solvation (24 atoms): 708 s on 32 vCPUs (Intel Xeon).", "convergence of saddles, with the descents to their ends, by B3LYP-D4 in C-PCM water, in PySCF, 7 runs (24 atoms): 299 to 936 s each on 8 vCPUs (AMD EPYC, Intel Xeon).", "relaxation of the lowest candidates by B3LYP-D4 in C-PCM water, in PySCF, 5 runs (24 atoms): 319 to 446 s each on 8 vCPUs (AMD EPYC).", "vibrations by B3LYP-D4 in C-PCM water, in PySCF, 11 runs (14 to 24 atoms): 113 to 951 s each on 16 vCPUs (AMD EPYC, Intel Xeon).", "def2-TZVPD single points in PySCF, in four functionals in SMD water, and in ωB97M-V also in C-PCM and a vacuum, 16 runs (2 to 24 atoms): 5 to 1,133 s each on 4 vCPUs (AMD EPYC, Intel Xeon).", "search by a learned potential (OrbMol-v2) plus a model of solvation, 3 runs (11 to 14 atoms): 21 to 217 s each on 16 vCPUs (AMD EPYC).", "relaxation of the lowest candidates by B3LYP-D4 in C-PCM water, in PySCF, 5 runs (2 to 14 atoms): 12 to 166 s each on 4 vCPUs (AMD EPYC).", "vibrations by B3LYP-D4 in C-PCM water, in PySCF, 4 runs (2 to 13 atoms): 4 to 182 s each on 4 vCPUs (AMD EPYC).", "search by a learned potential (OrbMol-v2) plus a model of solvation, 2 runs (2 to 5 atoms): 13 to 72 s each on 4 vCPUs (AMD EPYC)."]}